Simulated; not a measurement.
{"material": "amorphous Ba₀.₅Zr₀.₅O₁.₂₉N₀.₁₄ on 4H-SiC", "family": "amorphous insulators on GaN and silicon carbide", "design": {"channel": "4H-SiC", "host": "Zr", "guest": "Ba", "share": 0.5, "nitrogen": 0.1}, "what": "one cell of amorphous Ba₀.₅Zr₀.₅O₁.₂₉N₀.₁₄", "formula": "Ba20Zr20N6O51", "method": "Quenched from the melt with the learned potential PET-MAD, which also gave the vibrations, and relaxed with its cell in r²SCAN (our DFT code). The gap with vibrations is from one snapshot, so its difference from the gap at rest is noisy. A gap is at Γ. It passes over one filled level for every 20 anions, and up to as many empty ones that are spread over fewer than ten atoms. The optical permittivity is from r²SCAN in VASP.", "check_against_measurements": {"summary": "Barriers for holes were compared with 18 photoemission values from three groups, mostly of simple oxides on GaN. A change of insulator within one group's values was 0.63 eV off, against 1.03 eV for predicting no change, but among the metal oxides alone it was hardly better than predicting no change. Barriers for electrons failed the same check (1.6 eV off, no better than no change), and oxynitrides, the interface's own dipole and the other properties are unchecked.", "properties": {"barrier for holes": {"bar": "missed, with an error in a change of 0.63 eV, where 0.5 was allowed and predicting no change gives 1.03", "least_change_taken_as_resolved": "0.65 eV"}}, "failed": {"barrier for electrons": "an error in a change of 1.63 eV, against a bar of 0.50 and 1.60 for predicting no change"}}, "known_limit": "Against 12 measured cases on GaN and SiC, ten of this method's conduction edges were within about 0.8 eV, as often high as low. MgO's was about 3 eV too low, and that of an oxide of Al and Ti 1.5 eV too high. So a change in the barrier for electrons between insulators was no better than predicting none.", "caveats": ["By our own rule, a cell is partly crystallised if its cations' strongest Bragg peak is over half a perfect crystal's. Glassy ones have 0.15 to 0.4 of it, and some lie between.", "The hybrid's gaps of these glasses can miss those of real films by about 2 eV either way. Silica's is 9.9 eV against a measured 8.9 (Afanas'ev and Stesmans, 2000), and MgO's barriers on GaN are 2.3 eV for holes and 0.1 for electrons, against a measured 1.2 and 2.8 (Supardan and colleagues, 2019)."], "quench_ps": 13.8, "partly_crystallised": false, "density_g_cm3": 4.899, "optical_permittivity_zz": 3.833, "gap_ev": {"r2scan": 2.965, "hse06": 3.825, "dielectric_dependent_pbe0": 4.635, "dielectric_dependent_pbe0_with_vibrations": 4.543}, "cations": {"Ba": {"anions_around": 5.7, "median_bond_angstrom": 2.727}, "Zr": {"anions_around": 5.35, "median_bond_angstrom": 2.096}}, "largest_force_left_ev_angstrom": 0.048, "structure_from_learned_potential": {"lattice_angstrom": [[12.317, 0.0, 0.0], [0.0, 12.317, 0.0], [0.0, 0.0, 12.317]], "sites_fractional": [["O", 0.8621, 0.4154, 0.1439], ["Ba", 0.7849, 0.8196, 0.9389], ["Ba", 0.4408, 0.8316, 0.4561], ["Ba", 0.7481, 0.7606, 0.4356], ["O", 0.5774, 0.7437, 0.6101], ["O", 0.0269, 0.1875, 0.3509], ["O", 0.3539, 0.7457, 0.6218], ["Ba", 0.526, 0.4805, 0.4808], ["O", 0.3842, 0.5972, 0.7605], ["Zr", 0.499, 0.6774, 0.2066], ["O", 0.6014, 0.9967, 0.4828], ["Zr", 0.9334, 0.8211, 0.6546], ["Ba", 0.2177, 0.8892, 0.6891], ["O", 0.4138, 0.8498, 0.8317], ["O", 0.9571, 0.8536, 0.8062], ["O", 0.11, 0.5298, 0.9821], ["O", 0.328, 0.2774, 0.8255], ["Zr", 0.2582, 0.6143, 0.6313], ["O", 0.4474, 0.1134, 0.3215], ["O", 0.6015, 0.8974, 0.0148], ["O", 0.2233, 0.7348, 0.2837], ["Ba", 0.2322, 0.3688, 0.0336], ["O", 0.2451, 0.884, 0.4738], ["Zr", 0.2443, 0.3583, 0.5538], ["O", 0.589, 0.7747, 0.2971], ["Zr", 0.4091, 0.0861, 0.1399], ["Ba", 0.9835, 0.5912, 0.1308], ["N", 0.9233, 0.8061, 0.0925], ["O", 0.1501, 0.6802, 0.7251], ["Zr", 0.5247, 0.5948, 0.977], ["O", 0.6124, 0.2117, 0.9044], ["O", 0.7932, 0.1209, 0.6248], ["Zr", 0.12, 0.8078, 0.4083], ["N", 0.5916, 0.5692, 0.1252], ["Zr", 0.1204, 0.3387, 0.3152], ["Zr", 0.4047, 0.4278, 0.7869], ["Zr", 0.4851, 0.12, 0.4977], ["O", 0.164, 0.6523, 0.4819], ["N", 0.1126, 0.3868, 0.4734], ["Ba", 0.9057, 0.0621, 0.4638], ["O", 0.4085, 0.612, 0.3251], ["O", 0.1775, 0.2235, 0.6302], ["O", 0.5983, 0.6724, 0.8459], ["Ba", 0.4327, 0.0912, 0.7841], ["Ba", 0.71, 0.2832, 0.7376], ["Zr", 0.3895, 0.2827, 0.3084], ["Ba", 0.2348, 0.6708, 0.9285], ["O", 0.7982, 0.051, 0.9735], ["O", 0.408, 0.9101, 0.174], ["Ba", 0.7249, 0.5762, 0.6828], ["O", 0.5769, 0.1129, 0.1109], ["O", 0.5345, 0.353, 0.3123], ["O", 0.1022, 0.5123, 0.2853], ["O", 0.5338, 0.4182, 0.695], ["O", 0.4178, 0.0334, 0.9848], ["Zr", 0.6454, 0.063, 0.9583], ["Zr", 0.2398, 0.8784, 0.1865], ["Zr", 0.182, 0.2132, 0.7903], ["N", 0.4275, 0.7078, 0.0511], ["O", 0.3823, 0.2682, 0.4848], ["O", 0.3822, 0.034, 0.5749], ["O", 0.6323, 0.998, 0.7933], ["O", 0.3185, 0.5094, 0.5028], ["Ba", 0.1998, 0.082, 0.4763], ["Zr", 0.1024, 0.1116, 0.2214], ["Ba", 0.9645, 0.5513, 0.4629], ["Zr", 0.4829, 0.7319, 0.7361], ["O", 0.2829, 0.4116, 0.294], ["O", 0.209, 0.8457, 0.038], ["O", 0.3854, 0.2485, 0.1429], ["O", 0.2304, 0.2091, 0.3203], ["N", 0.1095, 0.9369, 0.2884], ["O", 0.9678, 0.7561, 0.3458], ["O", 0.8202, 0.9419, 0.319], ["O", 0.8346, 0.4384, 0.7686], ["O", 0.795, 0.891, 0.6054], ["Ba", 0.5639, 0.3262, 0.0681], ["Ba", 0.719, 0.4608, 0.2671], ["Ba", 0.0245, 0.4845, 0.7939], ["Zr", 0.2472, 0.5704, 0.3541], ["O", 0.0387, 0.8908, 0.5495], ["O", 0.1908, 0.0582, 0.8153], ["O", 0.2425, 0.0508, 0.1472], ["O", 0.904, 0.6688, 0.6262], ["N", 0.4376, 0.4591, 0.9432], ["O", 0.978, 0.0493, 0.1426], ["Ba", 0.9164, 0.2566, 0.0393], ["Ba", 0.6347, 0.9749, 0.2538], ["O", 0.0937, 0.2671, 0.1543], ["Ba", 0.0433, 0.9661, 0.9579], ["Zr", 0.682, 0.0142, 0.6377], ["Zr", 0.9449, 0.8885, 0.2263], ["Zr", 0.4466, 0.8684, 0.9969], ["O", 0.7392, 0.5494, 0.4553], ["O", 0.0751, 0.284, 0.8826], ["O", 0.2435, 0.4482, 0.6975], ["O", 0.5699, 0.1553, 0.628]]}, "structure_after_r2scan": {"lattice_angstrom": [[12.312, -0.302, 0.39], [-0.302, 12.234, 0.087], [0.39, 0.087, 12.332]], "sites_fractional": [["O", 0.8285, 0.4078, 0.1243], ["Ba", 0.7719, 0.7941, 0.9742], ["Ba", 0.4393, 0.8322, 0.4531], ["Ba", 0.7465, 0.7622, 0.4421], ["O", 0.5708, 0.7354, 0.6018], ["O", 0.0353, 0.1813, 0.3524], ["O", 0.3467, 0.7465, 0.6274], ["Ba", 0.5258, 0.4858, 0.4793], ["O", 0.3741, 0.5957, 0.7676], ["Zr", 0.4944, 0.7039, 0.1955], ["O", 0.5984, 0.0074, 0.4812], ["Zr", 0.9117, 0.8345, 0.6585], ["Ba", 0.2087, 0.8857, 0.6831], ["O", 0.4114, 0.8573, 0.8257], ["O", 0.9293, 0.8421, 0.813], ["O", 0.1165, 0.5155, 0.9887], ["O", 0.318, 0.2761, 0.8334], ["Zr", 0.2513, 0.6083, 0.6352], ["O", 0.4553, 0.1209, 0.3218], ["O", 0.5899, 0.8914, 0.0106], ["O", 0.2105, 0.7304, 0.284], ["Ba", 0.2506, 0.3682, 0.0417], ["O", 0.2434, 0.8798, 0.4669], ["Zr", 0.247, 0.3551, 0.5554], ["O", 0.5934, 0.7818, 0.2939], ["Zr", 0.4247, 0.0893, 0.1455], ["Ba", 0.9885, 0.5719, 0.1392], ["N", 0.9415, 0.7894, 0.0991], ["O", 0.1379, 0.662, 0.7335], ["Zr", 0.5163, 0.6002, 0.9713], ["O", 0.7004, 0.2191, 0.9257], ["O", 0.7893, 0.141, 0.6076], ["Zr", 0.1116, 0.7999, 0.4148], ["N", 0.5954, 0.6035, 0.1095], ["Zr", 0.1288, 0.334, 0.3185], ["Zr", 0.4029, 0.4272, 0.7889], ["Zr", 0.4822, 0.1266, 0.4968], ["O", 0.1581, 0.6479, 0.4904], ["N", 0.1192, 0.3794, 0.4772], ["Ba", 0.907, 0.0575, 0.46], ["O", 0.4018, 0.6285, 0.3159], ["O", 0.1825, 0.2141, 0.634], ["O", 0.5904, 0.6803, 0.8365], ["Ba", 0.4219, 0.0884, 0.7861], ["Ba", 0.7166, 0.2905, 0.7294], ["Zr", 0.3989, 0.2912, 0.3036], ["Ba", 0.2204, 0.6797, 0.9298], ["O", 0.7997, 0.0115, 0.9866], ["O", 0.4129, 0.9021, 0.1821], ["Ba", 0.7103, 0.5768, 0.6837], ["O", 0.5924, 0.1144, 0.1095], ["O", 0.5435, 0.3709, 0.3011], ["O", 0.1058, 0.5022, 0.2861], ["O", 0.5303, 0.4195, 0.6888], ["O", 0.433, 0.0425, 0.9874], ["Zr", 0.659, 0.0598, 0.9579], ["Zr", 0.2429, 0.8773, 0.191], ["Zr", 0.1746, 0.205, 0.7942], ["N", 0.4115, 0.7053, 0.0422], ["O", 0.3864, 0.2738, 0.4801], ["O", 0.3754, 0.034, 0.577], ["O", 0.6297, 0.0278, 0.7922], ["O", 0.3183, 0.5142, 0.5039], ["Ba", 0.2003, 0.0782, 0.4723], ["Zr", 0.1116, 0.1091, 0.2186], ["Ba", 0.9458, 0.5226, 0.5045], ["Zr", 0.4752, 0.7338, 0.7334], ["O", 0.2919, 0.4157, 0.2924], ["O", 0.2377, 0.8589, 0.0353], ["O", 0.4068, 0.2512, 0.1413], ["O", 0.2391, 0.2088, 0.3138], ["N", 0.1093, 0.9344, 0.2927], ["O", 0.9622, 0.754, 0.355], ["O", 0.8231, 0.9357, 0.3174], ["O", 0.8594, 0.4465, 0.6977], ["O", 0.7846, 0.9106, 0.6046], ["Ba", 0.6017, 0.3341, 0.0662], ["Ba", 0.7139, 0.5053, 0.2537], ["Ba", 0.0261, 0.4657, 0.8065], ["Zr", 0.2427, 0.5706, 0.3578], ["O", 0.035, 0.8947, 0.555], ["O", 0.1886, 0.0495, 0.8178], ["O", 0.2573, 0.0508, 0.1556], ["O", 0.8755, 0.6907, 0.6104], ["N", 0.4544, 0.447, 0.9381], ["O", 0.9888, 0.041, 0.1426], ["Ba", 0.9059, 0.2335, 0.0484], ["Ba", 0.646, 0.9831, 0.2574], ["O", 0.0968, 0.266, 0.1572], ["Ba", 0.0286, 0.9525, 0.9572], ["Zr", 0.6745, 0.0325, 0.6312], ["Zr", 0.9524, 0.8776, 0.2315], ["Zr", 0.432, 0.8708, 0.9915], ["O", 0.7327, 0.5463, 0.4599], ["O", 0.0532, 0.2627, 0.88], ["O", 0.2363, 0.4413, 0.7004], ["O", 0.5632, 0.1669, 0.6248]]}, "run_times": ["r²SCAN and HSE06 on the channel's crystal in our DFT code (8 atoms): 8 s on 16 vCPUs (Intel Xeon).", "melt, quench and vibrations of the glass with PET-MAD, 6 runs (97 atoms): 1,529 to 1,583 s each on 4 vCPUs (AMD EPYC).", "r²SCAN relaxation of the glass in our DFT code, 6 runs (97 atoms): 245 to 844 s each on 16 vCPUs (AMD EPYC, Intel Xeon).", "levels of the glass in our DFT code, once with HSE06 and twice with dielectric-dependent PBE0, 6 runs (97 atoms): 289 to 445 s each on 16 vCPUs (AMD EPYC).", "melt and quench of the insulator on the channel with PET-MAD, 10 runs (267 atoms): 1,017 to 1,585 s each on 16 vCPUs (AMD EPYC).", "r²SCAN relaxation of the stack in our DFT code, 10 runs (363 atoms): 269 to 613 s each on 16 vCPUs (AMD EPYC, Intel Xeon)."]}